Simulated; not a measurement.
{"formula": "Ba2InSn7", "space_group": "P-4m2", "property": "plasma frequency and Fermi velocity", "method": {"name": "r²SCAN", "program": "The DFT code and BoltzTraP2 26.3.1", "known_error": "In our tests on 28 metals, its plasma frequencies missed the measured ones by 13% in the median and were mostly too high, most of all in the magnets Fe and FeSn, at 1.7 and 2.6 times the measured."}, "notes": ["BoltzTraP2 interpolated the bands from 440 irreducible k-points. The sums over the Fermi surface are at 300 K, without spin–orbit coupling. The plasma frequency is Drude's, unscreened. All electrons are taken to have one mean free path λ, which isn't calculated. Correlations that make electrons heavier are left out.", "The remaining notes are on the crystal's structure and ground state.", "r²SCAN puts grey tin, the reference for Sn, about 0.1 eV per atom too far below white tin, the metal (against the real difference in Mehl et al., arXiv:2010.07168). So a metal's formation energy can be about 0.1 eV too high for each Sn atom, as our fit to measured intermetallics also finds, with a wide scatter. That changes its energy above the hull only where elemental Sn is a competing phase."], "structure": {"cell": {"a": 5.568, "c": 10.468}, "sites": [["Ba", "2g", 0, 0.5, 0.2494], ["In", "1a", 0, 0, 0], ["Sn", "1b", 0.5, 0.5, 0], ["Sn", "1c", 0.5, 0.5, 0.5], ["Sn", "1d", 0, 0, 0.5], ["Sn", "2g", 0, 0.5, 0.609], ["Sn", "2g", 0, 0.5, 0.8877]], "relaxed_in": "r²SCAN", "starting_structure": "a calculated one from the Alexandria database"}, "values": {"plasma_frequency_eV": 4.93, "rms_fermi_velocity_1e5_m_per_s": 8.55, "resistivity_times_mean_free_path_1e-16_ohm_m2": 18.4, "lowest_plasma_frequency_eV": 1.6, "highest_plasma_frequency_eV": 5.93, "resistivity_times_mean_free_path_along_best_axis_1e-16_ohm_m2": 13.0, "resistivity_times_mean_free_path_along_worst_axis_1e-16_ohm_m2": 101}, "ground_state": {"method": "r²SCAN", "program": "dft", "energy_above_hull_meV_per_atom": 83, "magnetic_order": "none"}, "notes_on_the_results": {"notes": ["The plasma frequency is 5.93 eV in the ab plane and 1.60 along c, with a root mean square of 4.93. On their own k-mesh, these sums have 0.41 states per eV and atom at the Fermi level.", "The resistivity times λ is 13.0 × 10⁻¹⁶ Ω m² in the ab plane and 101 along c, with a harmonic mean of 18.4."]}, "run_times": {"this_property": ["r²SCAN single point with band energies (10 atoms, 150 k-points, bands at 32 k-points): 28 s on 4 vCPUs (AMD EPYC).", "r²SCAN single point with band energies, 6 runs (10 atoms, 150 k-points): from 16 s (bands at 75 k-points) to 33 s (bands at 320 k-points) on 16 vCPUs, summing to 2.5 min.", "BoltzTraP2, band interpolation and Boltzmann transport, 4 runs (10 atoms): from 7 s (7 bands, 32 irreducible k-points) to 7 s (8 bands, 440 irreducible k-points) on 4 vCPUs (AMD EPYC), summing to 28 s.", "Together these used 44 vCPU-minutes."]}}